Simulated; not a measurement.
{"formula": "YMnCo3B", "space_group": "P6/mmm", "property": "Bader charges", "method": {"name": "r²SCAN, with Bader's analysis of the density", "program": "our DFT code", "known_error": "In our tests on over 100 crystals, our DFT code's and VASP's mean charges of an element differed by 0.01 e in the median, and by about 0.3 e at most, in perchlorates, where our DFT code's match a calculation with all the electrons."}, "notes": ["Sites are numbered by element in the order of the structure's list, and are given only where an element's atoms differ by 0.05 e or more.", "A Bader charge is not an oxidation state: in a salt it's usually smaller, and in an alloy it also counts how the atoms share the space.", "Our own script averages the atoms' charges, and gives any maximum of the density on a bond between two like atoms of a non-metal or metalloid to those atoms.", "Electrons between the atoms, as in an electride, count as an atom's unless the density has a maximum there.", "The remaining notes are on the crystal's structure and ground state.", "r²SCAN puts the magnetic metals Cr, Fe and Co too low in energy beside many of their compounds, so one that has been made can seem unstable, most of all where that element is among its competing phases.", "r²SCAN can give a metal moments that are too large, or that the real one lacks, and can choose the wrong order."], "values": {"mean_charges_e": {"Y": 1.64, "Mn": 0.12, "Co": -0.39, "B": -0.58}, "charges_of_unlike_sites_e": {"Y1": 1.62, "Y2": 1.67}, "mean_basin_volumes_Å3": {"Y": 14.4, "Mn": 13.5, "Co": 13.7, "B": 8.7}}, "structure": {"cell": {"a": 5.094, "c": 6.908}, "sites": [["Y", "1a", 0, 0, 0], ["Y", "1b", 0, 0, 0.5], ["Mn", "2c", "1/3", "2/3", 0], ["Co", "6i", 0.5, 0, 0.294], ["B", "2d", "1/3", "2/3", 0.5]], "relaxed_in": "r²SCAN", "starting_structure": "a calculated one, made by putting other elements into a structure from the Materials Project or the Crystallography Open Database and relaxing it with the learned potential PET-OMat"}, "ground_state": {"method": "r²SCAN", "program": "our DFT code", "energy_above_hull_meV_per_atom": 57, "magnetic_order": "antiferromagnetic"}, "run_times": {"this_property": ["Our DFT code, r²SCAN single point with Bader charges (24 atoms, 400 k-points, spin-polarised): 57 s on 16 vCPUs (AMD EPYC)."]}}